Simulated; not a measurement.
{"material": "amorphous SiO₂/largely crystalline HfO₂ with an oxide layer of 75% U and 25% Al", "family": "dipole layers between amorphous silica and largely crystalline hafnia", "design": {"dopant": "U", "codopant": "Al", "share": 25}, "added_cations_1e14_per_cm2": {"Al": 1.81, "U": 5.44}, "method": "Learned potentials made this structure. NEP89 quenched the two films, and PET-MAD relaxed them, and then, with every mass set to 25 u, melted the middle of the stack at 5000 K, held it at 3200 K for 4.5 ps, cooled it to 1400 K in 9 ps and then to 100 K, and relaxed it. r²SCAN at 500 eV (PAW, Γ point, dipole correction) then relaxed it for up to 12 steps, towards 0.12 eV/Å. Atoms tagged 0 stayed where the potentials put them, and those tagged 2 moved as one body. The undoped stacks' and crystalline oxides' values were calculated beforehand in the DFT code, with the same PAW files. A threshold shift is the vacuum step of a blank, which is the same stack with a layer of HfO₂, less this stack's.", "check_against_measurements": "This method missed its check: for six elements, differences between mean shifts were 0.32 V off, where 0.25 was allowed and predicting no change gives 0.44. That supports a large change's direction, and not its size. The other quantities are unchecked. Measured with Al alone, in other stacks: +40 mV for each 10¹⁴/cm² (Suarez-Segovia et al., IEEE Electron Device Letters), and +0.12 V for 0.56 nm of its oxide (Zheng et al., IEEE Transactions on Electron Devices, 2022). No measured shift was compared for U.", "limits": "There is no silicon channel, gate metal or fixed charge, and the layer was put at the interface by hand. The potentials have no explicit long-range electrostatics. PET-MAD's energies favour large dipoles more than r²SCAN's do, so it probably exaggerates differences between layers. The slab's free faces can set its gap. The melt's height is fixed by an assumed volume for each oxide, which the added thickness mostly repeats.", "note": "This is one small glass. Its step scatters from glass to glass by 0.6 to 1.2 V, depending on the layer, so only the mean of many is a prediction. A state's shares are as the DFT code divides it among the atoms, and another division would give other shares.", "zero_of_the_shifts": "The blank only adds HfO₂ to HfO₂, which should shift nothing, yet its vacuum step lies 0.26 ± 0.05 V from that of the stack with no layer, for an unknown cause. So the zero of these shifts is unsure by about that much, and those from the blank were mostly more negative than the measured ones. This layer's mean shift is negative from the blank and positive from the stack with no layer, so the calculation doesn't show which way it moves a threshold.", "threshold_shift_of_all_cells_V": {"mean": -0.113, "standard_error": 0.063, "cells": 118, "mean_from_the_stack_with_no_layer": 0.161}, "r2SCAN": {"vacuum_step_hafnia_less_silica_eV": -1.236, "slab_gap_eV": 1.473, "highest_filled_state_shares": {"O": 0.95, "Si": 0.0, "Hf": 0.04, "U": 0.0, "Al": 0.0}, "lowest_empty_state_shares": {"O": 0.1, "Si": 0.0, "Hf": 0.0, "U": 0.9, "Al": 0.0}, "threshold_shift_V": -0.357, "largest_force_left_eV_per_angstrom": 0.504, "dopants": {"Al": {"effective_coordination_number": 4.3, "oxygen_bond_angstrom": 1.815, "share_of_its_oxygens_on_Si": 0.11, "share_of_its_oxygens_on_Hf": 0.67}, "U": {"effective_coordination_number": 4.76, "oxygen_bond_angstrom": 2.03, "share_of_its_oxygens_on_Si": 0.07, "share_of_its_oxygens_on_Hf": 0.67}}, "Si_O_Si_bridges": 45, "oxygens_on_one_Si": 6, "O_O_bonds": 0}, "structure_from_the_learned_potentials": {"cell_angstrom": [10.5, 10.5, 30.0], "elements": "O O O Si O Si O Si O O O Si Si O Si O Si O O Si O O O Si Si O O O Si Si O Si O Si O Si O Si O Si O O Si O Si O O O O Si O O O O O O O O O O Si O Si O Si O O O O O Si O O O O O Hf O Hf Hf Hf Hf O O O O Hf O O Hf O O Hf O O Hf O O Hf O O O Hf O O O O Hf O Hf Hf O O O Hf O Hf O Hf O Hf O O Hf O O O O O O O O O O Hf Hf O Hf O Hf O O Hf O O O O U O O O O O O O O Al O O U Al U O O O O U U O U O O O", "tags": "00010110010111000001011011011100011010101001101101001010110000110101000111112111221121212222221222112111212122122211121211122221211211212212211211111111111111111111111111111", "positions_angstrom": [[5.747, 2.725, 7.626], [1.735, 3.892, 5.658], [0.318, 4.396, 7.804], [6.419, 2.89, 9.076], [6.294, 5.914, 7.486], [5.077, 3.89, 11.693], [1.651, 3.851, 9.992], [0.259, 4.372, 6.177], [9.318, 0.576, 5.396], [8.664, 3.652, 14.061], [5.131, 6.697, 5.39], [1.01, 8.426, 12.112], [0.809, 5.008, 9.204], [0.195, 7.055, 12.412], [8.843, 1.992, 6.056], [10.344, 5.91, 5.773], [7.461, 5.685, 8.588], [9.013, 8.357, 6.036], [1.593, 8.544, 7.76], [6.239, 9.076, 11.387], [6.5, 4.325, 5.435], [5.697, 8.922, 9.849], [0.343, 9.597, 12.962], [5.953, 2.95, 6.037], [1.742, 7.965, 9.279], [6.894, 7.714, 12.091], [3.918, 0.04, 8.623], [10.086, 5.475, 10.169], [10.15, 5.687, 11.782], [4.343, 8.971, 8.966], [9.634, 3.344, 5.566], [9.035, 6.769, 6.238], [1.346, 0.962, 8.428], [2.01, 3.8, 11.582], [8.118, 2.134, 11.733], [6.416, 5.857, 5.857], [0.794, 8.545, 10.466], [2.049, 9.017, 6.277], [7.093, 1.474, 9.429], [10.226, 0.905, 8.459], [7.277, 6.51, 9.928], [4.352, 7.884, 7.729], [3.193, 3.701, 6.386], [1.688, 6.357, 9.059], [7.198, 6.222, 11.502], [0.735, 9.336, 5.42], [3.181, 8.365, 9.886], [5.987, 5.234, 11.821], [9.304, 1.963, 7.625], [8.104, 0.997, 10.61], [8.743, 6.346, 7.81], [9.842, 10.011, 7.732], [0.735, 4.576, 12.299], [4.4, 3.028, 5.472], [2.575, 8.238, 12.54], [3.531, 5.275, 6.867], [5.319, 3.302, 10.186], [3.522, 4.406, 11.76], [7.236, 1.981, 5.721], [2.794, 10.474, 6.385], [9.833, 9.723, 6.132], [7.792, 6.409, 5.282], [3.934, 8.594, 13.368], [4.064, 1.392, 15.596], [3.943, 6.858, 6.493], [9.6, 0.841, 9.963], [7.516, 4.09, 8.905], [8.562, 5.649, 12.172], [2.828, 7.73, 5.679], [3.059, 2.506, 7.508], [2.815, 0.906, 7.737], [7.449, 10.149, 11.288], [8.849, 6.325, 15.258], [6.793, 1.459, 15.451], [5.137, 0.219, 20.054], [2.214, 3.009, 21.03], [0.481, 5.687, 24.287], [0.363, 0.518, 18.999], [3.498, 9.056, 16.624], [7.986, 10.377, 15.852], [2.232, 8.351, 23.182], [7.48, 5.688, 24.287], [5.57, 2.851, 21.117], [5.533, 6.025, 19.655], [7.481, 6.94, 22.704], [8.311, 4.588, 17.566], [9.23, 8.351, 23.185], [3.91, 2.101, 18.591], [7.478, 4.216, 22.9], [5.727, 3.1, 23.189], [0.479, 9.466, 22.9], [9.228, 4.54, 24.714], [7.481, 0.435, 24.293], [7.478, 1.689, 22.712], [2.011, 2.876, 16.549], [0.48, 0.434, 24.294], [5.734, 9.788, 24.715], [2.23, 4.538, 24.717], [7.403, 2.277, 13.561], [3.552, 9.459, 14.676], [7.483, 9.468, 22.896], [2.133, 10.284, 17.326], [7.421, 2.422, 20.49], [3.569, 5.14, 17.912], [5.725, 1.732, 24.666], [7.098, 8.678, 15.21], [2.228, 6.98, 24.655], [0.656, 1.404, 17.196], [5.73, 6.983, 24.657], [3.979, 5.687, 24.285], [0.596, 1.905, 20.511], [3.976, 4.214, 22.897], [9.228, 9.786, 24.718], [9.231, 1.73, 24.666], [3.846, 1.822, 20.57], [1.306, 1.122, 14.646], [7.671, 6.557, 20.584], [2.227, 1.728, 24.668], [0.556, 6.942, 20.561], [5.727, 4.542, 24.711], [3.876, 7.003, 20.347], [2.265, 0.525, 20.637], [7.457, 4.543, 19.995], [2.228, 3.097, 23.192], [0.48, 6.939, 22.702], [3.98, 6.94, 22.702], [2.232, 9.785, 24.713], [9.879, 2.741, 16.194], [9.232, 6.981, 24.659], [7.539, 10.491, 17.732], [9.323, 2.785, 21.096], [0.48, 1.687, 22.71], [5.844, 8.165, 21.024], [10.02, 10.471, 16.021], [9.228, 3.099, 23.191], [6.334, 4.777, 18.205], [3.977, 1.688, 22.71], [5.733, 8.351, 23.183], [2.275, 5.901, 20.243], [3.982, 0.435, 24.293], [3.984, 9.467, 22.899], [3.603, 8.377, 18.803], [1.886, 9.514, 19.327], [0.48, 4.214, 22.9], [3.613, 4.071, 14.716], [8.679, 0.655, 13.973], [0.563, 8.148, 19.037], [2.691, 2.487, 14.474], [5.111, 10.082, 17.308], [4.993, 9.416, 12.377], [0.152, 2.961, 18.786], [0.278, 5.232, 17.373], [7.56, 7.903, 19.018], [4.736, 7.297, 13.957], [5.533, 2.815, 12.818], [9.178, 7.864, 21.157], [9.768, 4.502, 18.663], [6.689, 2.526, 18.589], [5.415, 3.629, 16.759], [6.592, 6.783, 14.896], [10.362, 0.169, 14.205], [5.341, 1.708, 17.154], [9.63, 5.66, 19.957], [2.104, 2.405, 12.385], [6.217, 6.357, 16.854], [6.494, 5.015, 14.536], [6.534, 9.536, 19.415], [2.379, 5.204, 16.547], [2.758, 7.209, 16.308], [9.485, 4.577, 15.686], [1.181, 5.032, 15.052], [2.246, 8.326, 21.08], [7.744, 0.435, 20.264]]}, "structure_after_r2SCAN": {"cell_angstrom": [10.5, 10.5, 30.0], "elements": "O O O Si O Si O Si O O O Si Si O Si O Si O O Si O O O Si Si O O O Si Si O Si O Si O Si O Si O Si O O Si O Si O O O O Si O O O O O O O O O O Si O Si O Si O O O O O Si O O O O O Hf O Hf Hf Hf Hf O O O O Hf O O Hf O O Hf O O Hf O O Hf O O O Hf O O O O Hf O Hf Hf O O O Hf O Hf O Hf O Hf O O Hf O O O O O O O O O O Hf Hf O Hf O Hf O O Hf O O O O U O O O O O O O O Al O O U Al U O O O O U U O U O O O", "tags": "00010110010111000001011011011100011010101001101101001010110000110101000111112111221121212222221222112111212122122211121211122221211211212212211211111111111111111111111111111", "positions_angstrom": [[5.747, 2.725, 7.626], [1.735, 3.892, 5.658], [0.318, 4.396, 7.804], [6.397, 2.923, 9.072], [6.294, 5.914, 7.486], [5.008, 4.019, 11.611], [1.622, 3.854, 9.983], [0.259, 4.372, 6.177], [9.318, 0.576, 5.396], [8.303, 3.754, 13.898], [5.131, 6.697, 5.39], [0.844, 8.563, 12.057], [0.762, 5.009, 9.212], [0.338, 7.042, 12.345], [8.843, 1.992, 6.056], [10.344, 5.91, 5.773], [7.461, 5.685, 8.588], [9.013, 8.357, 6.036], [1.593, 8.544, 7.76], [6.161, 9.134, 11.412], [6.5, 4.325, 5.435], [5.619, 8.911, 9.894], [-0.019, 9.586, 12.95], [5.953, 2.95, 6.037], [1.665, 8.0, 9.287], [6.794, 7.766, 12.117], [3.918, 0.04, 8.623], [10.04, 5.401, 10.21], [10.15, 5.7, 11.805], [4.293, 8.962, 8.972], [9.634, 3.344, 5.566], [9.035, 6.769, 6.238], [1.346, 0.962, 8.428], [2.014, 3.85, 11.55], [8.056, 2.157, 11.705], [6.416, 5.857, 5.857], [0.675, 8.656, 10.407], [2.049, 9.017, 6.277], [7.035, 1.493, 9.428], [10.226, 0.905, 8.459], [7.274, 6.516, 9.934], [4.352, 7.884, 7.729], [3.193, 3.701, 6.386], [1.589, 6.389, 9.107], [7.186, 6.297, 11.518], [0.735, 9.336, 5.42], [3.118, 8.358, 9.883], [5.99, 5.294, 11.873], [9.304, 1.963, 7.625], [8.063, 1.012, 10.588], [8.743, 6.346, 7.81], [9.842, 10.011, 7.732], [0.709, 4.536, 12.352], [4.4, 3.028, 5.472], [2.411, 8.665, 12.46], [3.531, 5.275, 6.867], [5.274, 3.435, 10.116], [3.471, 4.561, 11.683], [7.236, 1.981, 5.721], [2.794, 10.474, 6.385], [9.833, 9.723, 6.132], [7.792, 6.409, 5.282], [3.764, 8.784, 13.327], [3.276, 1.741, 15.36], [3.943, 6.858, 6.493], [9.567, 0.851, 9.956], [7.516, 4.09, 8.905], [8.572, 5.801, 12.201], [2.828, 7.73, 5.679], [3.059, 2.506, 7.508], [2.815, 0.906, 7.737], [7.401, 10.164, 11.255], [8.306, 6.569, 15.188], [6.247, 1.579, 15.298], [4.584, 0.639, 20.052], [1.446, 3.344, 20.83], [-0.296, 6.067, 24.116], [-0.32, 0.769, 18.873], [2.889, 9.191, 16.617], [7.386, 10.489, 15.783], [1.455, 8.731, 23.012], [6.703, 6.067, 24.116], [4.815, 3.285, 20.925], [4.824, 6.217, 19.704], [6.705, 7.32, 22.533], [7.414, 4.863, 17.315], [8.453, 8.73, 23.014], [3.216, 2.31, 18.388], [6.702, 4.596, 22.729], [4.951, 3.48, 23.018], [-0.297, 9.846, 22.729], [8.452, 4.919, 24.544], [6.705, 0.815, 24.122], [6.701, 2.069, 22.541], [1.228, 3.093, 16.592], [-0.296, 0.814, 24.123], [4.958, 10.168, 24.544], [1.454, 4.917, 24.546], [7.114, 2.281, 13.439], [3.36, 9.477, 14.735], [6.706, 9.848, 22.725], [1.485, 10.47, 17.15], [6.656, 2.665, 20.361], [3.013, 5.254, 17.872], [4.948, 2.112, 24.495], [6.45, 8.818, 15.235], [1.452, 7.36, 24.484], [-0.124, 1.558, 17.07], [4.953, 7.362, 24.486], [3.202, 6.067, 24.114], [-0.177, 2.23, 20.369], [3.2, 4.594, 22.726], [8.451, 10.166, 24.547], [8.455, 2.11, 24.495], [3.117, 2.175, 20.385], [0.489, 1.442, 14.556], [6.954, 6.86, 20.441], [1.451, 2.107, 24.497], [-0.197, 7.3, 20.39], [4.951, 4.922, 24.54], [3.146, 7.282, 20.264], [1.578, 0.857, 20.466], [6.899, 4.77, 19.659], [1.451, 3.477, 23.021], [-0.297, 7.319, 22.531], [3.204, 7.32, 22.531], [1.456, 10.165, 24.542], [8.977, 2.793, 16.186], [8.456, 7.36, 24.488], [6.92, 10.735, 17.648], [8.536, 3.143, 20.965], [-0.297, 2.067, 22.539], [5.087, 8.535, 20.851], [9.434, 10.491, 15.962], [8.451, 3.479, 23.02], [5.43, 5.013, 18.095], [3.2, 2.068, 22.539], [4.956, 8.731, 23.012], [1.516, 6.249, 20.004], [3.206, 0.814, 24.122], [3.208, 9.847, 22.728], [2.934, 8.625, 18.688], [1.204, 9.826, 19.182], [-0.297, 4.594, 22.729], [2.818, 4.433, 14.852], [8.151, 0.539, 13.882], [-0.154, 8.487, 18.866], [1.802, 2.914, 14.492], [4.437, 10.382, 17.308], [4.94, 9.549, 12.424], [-0.82, 3.204, 18.715], [-0.567, 5.366, 17.411], [6.744, 8.147, 18.851], [4.416, 7.354, 13.753], [5.376, 2.896, 12.691], [8.38, 8.263, 20.961], [8.653, 4.705, 18.71], [5.903, 2.775, 18.452], [4.733, 3.801, 16.529], [6.126, 6.899, 14.911], [9.838, 0.122, 14.159], [4.665, 1.93, 16.931], [8.862, 6.035, 19.863], [2.129, 2.482, 12.41], [5.329, 6.596, 16.796], [6.237, 5.08, 14.736], [5.927, 9.885, 19.355], [1.551, 5.421, 16.744], [2.016, 7.349, 16.337], [8.741, 4.701, 15.638], [0.395, 5.083, 15.12], [1.505, 8.65, 20.914], [7.193, 0.744, 20.128]]}, "run_times": ["melt and quench of 2 cells with the learned potential PET-MAD, 64 runs (173 atoms): 2,999 to 6,741 s each on 4 vCPUs (AMD EPYC, Intel Xeon).", "r²SCAN relaxation, 126 runs (173 atoms): 633 to 6,068 s each on 16 vCPUs (AMD EPYC, Intel Xeon).", "HSE06 single point, 4 runs (173 atoms): 687 to 966 s each on 16 vCPUs (AMD EPYC, Intel Xeon)."]}